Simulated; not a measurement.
{"formula": "Rh2AgSi", "space_group": "P4/mmm", "property": "electric field gradients and quadrupole couplings", "method": {"name": "r²SCAN", "program": "dft", "known_error": "In our tests on 74 crystals, 83 quadrupole couplings of various elements lay typically 10% from the measured ones, and within 25% four times in five, though small ones can be far off."}, "notes": ["The gradients are for atoms at rest. Vzz is the tensor's principal value of largest size."], "caution": "Some of these results are doubtful; see the notes after them.", "values": {"sites": {"Rh": {"Vzz_1e21_V_per_m2": 0.92, "asymmetry": 0.0}, "Ag": {"Vzz_1e21_V_per_m2": 2.98, "asymmetry": 0.0, "Vzz_axis": "along c"}, "Si": {"Vzz_1e21_V_per_m2": -1.8, "asymmetry": 0.0}}}, "structure": {"cell": {"a": 2.868, "c": 6.839}, "sites": [["Rh", "2g", 0, 0, 0.2983], ["Ag", "1c", 0.5, 0.5, 0], ["Si", "1d", 0.5, 0.5, 0.5]], "relaxed_in": "r²SCAN", "starting_structure": "a calculated one from the Alexandria database"}, "ground_state": {"method": "r²SCAN", "program": "dft", "energy_above_hull_meV_per_atom": 80, "magnetic_order": "none"}, "notes_on_the_results": {"notes": ["By Löwdin's projections, Ag's d orbitals hold 9.82 electrons, and dxy + dx²−y² − (dxz + dyz)/2 − dz² is +0.03, with z along the axis of Vzz. These counts move charge from anions to cations, so they compare only between sites with like neighbours, and to about 0.03 electron. A positive imbalance makes Vzz more positive, but uneven p orbitals, which aren't counted, often outweigh it.", "At Rh and Si, a coarser mesh of k-points may change the gradient by up to a quarter, or by 0.04 × 10²¹ V/m² where it is small."]}, "run_times": {"this_property": ["r²SCAN single point with electric field gradients (4 atoms, 17,248 k-points): 21 s on 16 vCPUs (Intel Xeon).", "r²SCAN single point with electric field gradients (4 atoms, 7,056 k-points): 36 s on 4 vCPUs (Intel Xeon).", "r²SCAN single point (4 atoms, 3,584 k-points): 30 s on 4 vCPUs (Intel Xeon).", "Together these used 10 vCPU-minutes."]}}